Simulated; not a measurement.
{"formula": "Sc3Mg4Pd4", "space_group": "Immm", "property": "relaxed structure and formation energy", "method": {"name": "r²SCAN", "program": "dft", "known_error": "On alloys and other crystals with few anions or none in our tests, it missed measured formation enthalpies by 0.05 eV per atom and volumes by 1.5% on average. Its competing phases and elements may have used any of our builds. Put on one zero, their energies agreed within 0.13 meV per atom in nine of ten, but about one magnetic run in fifty ended in another state."}, "notes": ["A learned potential took the relaxation's first steps, and DFT finished it. No distortion of lower symmetry was looked for, except any that an order of spins or orbitals brings, so the crystal may be unstable against one.", "The hull is built from a list of measured and predicted phases of these elements, in the same method. Most of those were relaxed by a learned potential and then loosely by DFT, which in a few left the potential's cell as it was.", "In our tests the cohesive energies of 22 transition metals missed by 0.4 eV per atom on average, and a compound carries its elements' errors in proportion.", "The states at the Fermi level are averaged over about 0.1 eV.", "A label such as Sc1 counts that element's sites, in the structure's order.", "The formation energy is relative to hcp Sc (ferromagnetic in r²SCAN, unlike the real metal; the moments lower that metal by about 40 meV per Sc atom), hcp Mg and fcc Pd (ferromagnetic in r²SCAN, unlike the real metal; the moments lower that metal by about 10 meV per Pd atom).", "Our list of phases has no other structure of this formula, so none was compared."], "structure": {"cell": {"a": 3.293, "b": 8.056, "c": 15.82}, "sites": [["Sc", "2a", 0, 0, 0], ["Sc", "4j", 0.5, 0, 0.4003], ["Mg", "8l", 0, 0.3139, 0.3333], ["Pd", "4h", 0, 0.2062, 0.5], ["Pd", "4i", 0, 0, 0.2619]], "relaxed_in": "r²SCAN", "before_relaxation": {"source": "a calculated one from the Alexandria database", "space_group": "Immm", "cell": {"a": 3.341, "b": 8.088, "c": 15.794}, "sites": [["Sc", "2a", 0, 0, 0], ["Sc", "4j", 0.5, 0, 0.3995], ["Mg", "8l", 0, 0.3131, 0.3337], ["Pd", "4h", 0, 0.2065, 0.5], ["Pd", "4i", 0, 0, 0.2607]]}}, "values": {"formation_energy_eV_per_atom": -0.597, "energy_above_hull_meV_per_atom": 59, "cohesive_energy_eV_per_atom": 3.81, "band_gap_eV": 0.0, "states_at_fermi_level_per_eV_per_atom": 0.55, "unenhanced_sommerfeld_coefficient_mJ_per_K2_per_mol_of_atoms": 1.29, "density_g_per_cm3": 5.2, "volume_Å3_per_atom": 19.08, "magnetic_order": "none", "dimensions_of_bonding": 3, "is_polar": false, "nearest_neighbours_Å": {"Mg–Pd": 2.69, "Sc–Pd": 2.74}, "neighbours": {"Sc1": "4 Pd at 2.88 Å, 2 Sc at 3.29 Å and 8 Mg at 3.45 Å", "Sc2": "6 Pd (2 at 2.74 and 4 at 2.82 Å), 3 Sc (1 at 3.16 and 2 at 3.29 Å) and 4 Mg at 3.20 Å", "Mg": "4 Pd (2 at 2.69, 1 at 2.77 and 1 at 2.78 Å), 5 Mg (1 at 3.00, 2 at 3.28 and 2 at 3.29 Å) and 4 Sc (2 at 3.20 and 2 at 3.45 Å)", "Pd1": "2 Mg at 2.78 Å, 6 Sc (4 at 2.82 and 2 at 2.88 Å) and 3 Pd (2 at 3.29 and 1 at 3.32 Å)", "Pd2": "6 Mg (4 at 2.69 and 2 at 2.77 Å) and 2 Sc at 2.74 Å"}, "lowest_mixture_of_other_formulas": [{"formula": "ScMg3Pd2", "space_group": "Fd-3m", "share_of_atoms": 0.545, "formation_energy_eV_per_atom": -0.587, "structure_is_by_analogy": true}, {"formula": "Sc2MgPd2", "space_group": "P4/mbm", "share_of_atoms": 0.455, "formation_energy_eV_per_atom": -0.738, "structure_is_from": "OQMD"}], "energy_above_that_mixture_meV_per_atom": 59}, "notes_on_the_results": {"notes": ["No lower state came from starting with parallel or opposed spins."]}, "run_times": {"relaxation_and_ground_state": ["The learned potential PET-MAD, first guess at the structure, which DFT may not use (11 atoms): 11 s on 4 vCPUs (Intel Xeon).", "r²SCAN single point, 6 runs (11 atoms): from 9 s (40 k-points, spin-polarised) to 38 s (192 k-points, spin-polarised, light settings) on 4 vCPUs, summing to 1.9 min.", "r²SCAN single point, 5 runs: from 7 s (11 atoms, 480 k-points) to 30 s (22 atoms, 144 k-points, spin-polarised, light settings) on 16 vCPUs, summing to 88 s.", "r²SCAN relaxation, 2 runs (11 atoms): 10 s (192 k-points, 5 steps) and 12 s (480 k-points, 4 steps) on 16 vCPUs.", "r²SCAN single point with band energies (11 atoms, 225 k-points, bands at 205 k-points): 11 s on 16 vCPUs (AMD EPYC).", "Together these used 41 vCPU-minutes."]}}